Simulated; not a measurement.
{"formula": "Nb2W3Mo6", "space_group": "C2/m", "property": "optical response and colour of a metal", "method": {"name": "r²SCAN", "program": "dft", "known_error": "In our tests on 21 metals, its reflectance near 633 nm missed the measured one by 4 percentage points in the median, but by 19 to 28 in copper, TiN and AuAl₂, and in an earlier test by 38 in VN."}, "notes": ["The spectrum is that of independent particles, without local fields or spin–orbit coupling. The free electrons' damping isn't calculated, but taken as 0.1 eV. The transitions between bands are smeared by 0.1 eV, and their lifetimes, which would smooth peaks and dips, are left out.", "A reflectance is a flat surface's at normal incidence, and the colour is that of its mirror reflection in daylight. They and ε are means over polarisations. The film is free-standing and has that mean ε, and the sunlight is AM1.5G. The sphere is far smaller than the wavelength, and a value for a range is a mean over photon energy.", "The lowest plasmon is taken as the first energy at which ε₁ rises through zero with an ε₂ under 2, or under 5 if that zero is sharp. The strongest peak of energy loss can lie far higher. Over 8 eV ε₁ often grazes zero, so the plasmon can be many eV wide, and another zero could have counted. Its energy hasn't been tested against measurement."], "structure": {"cell": {"a": 28.601, "b": 4.496, "c": 2.756, "beta": 93.67}, "sites": [["Nb", "4i", 0.4529, 0, 0.6366], ["W", "2a", 0, 0, 0], ["W", "4i", 0.1829, 0, 0.4552], ["Mo", "4i", 0.093, 0, 0.7284], ["Mo", "4i", 0.2726, 0, 0.1806], ["Mo", "4i", 0.3619, 0, 0.9151]], "relaxed_in": "r²SCAN", "starting_structure": "a calculated one from the Alexandria database"}, "values": {"unscreened_plasma_energy_of_free_electrons_eV": 6.95, "least_unscreened_plasma_energy_over_polarisations_eV": 6.49, "polarisation_of_plasmon_and_onset": "in the direction in which the crystal conducts best", "lowest_plasmon_eV": 10.92, "interband_onset_eV": null, "reflectance_percent": {"450 nm": 58, "550 nm": 59, "633 nm": 61, "650 nm": 62}, "permittivity_at_633_nm": {"ε1": -3.3, "ε2": 29}, "interband_ε2": {"0.5 eV": 59, "0.75 eV": 36, "1 eV": 38, "1.25 eV": 34, "1.5 eV": 32, "2 eV": 28, "3 eV": 21, "5 eV": 23}, "plasmonic_quality_−ε1/ε2_at_633_nm": 0.11, "colour_CIELAB": {"L*": 81, "a*": 1, "b*": 1, "C*": 2}, "sunlight_absorbed_by_an_opaque_piece_percent": 34, "daylight_through_a_10_nm_film_percent": 16, "width_of_hyperbolic_range_eV": 0.0, "absorption_of_a_small_sphere_in_water_um2_per_um3": {"400 to 700 nm": 10, "700 to 1350 nm": 3.8}, "mean_interband_ε2_from_800_to_2500_nm": 37}, "ground_state": {"method": "r²SCAN", "program": "dft", "energy_above_hull_meV_per_atom": 42, "magnetic_order": "none"}, "notes_on_the_results": {"notes": ["The free electrons' plasma energy is 6.95 eV (7.3 along c, 7.0 along b and 6.5 perpendicular to the bc plane). The plasmon is given for light polarised in the direction in which the crystal conducts best. That polarisation's ε₁ first rises through zero at 3.43 eV, but with an ε₂ of 20 that is too damped to count as a plasmon. The lowest zero that is sharp, or has little loss, is the plasmon at 10.92 eV.", "Up to 8 eV, the mean ε₂ of the transitions between bands has a local peak of 25 at 4.8 eV. For light polarised in the direction in which the crystal conducts best, the ε₂ of the transitions between bands is already over 1 at 0.3 eV, the lowest energy that is looked at, so no onset is given. A clear window, in which it stays under 1 just above the plasmon, is looked for only where the plasmon lies under 5 eV.", "The absorption of a small sphere of it in water has no strong, clear peak between 0.5 and 5 eV, but rises to 22 μm² per μm³ by 5 eV. The sphere's plasmon needs ε₁ near −3.5 and a small ε₂.", "From 3.17 eV to 3.43 eV, ε₁ is negative for one polarisation and positive for another, and that is the widest of several such stretches. But to count as hyperbolic it has to be larger in size than ε₂ in both, and no such range is 0.05 eV wide. Within that stretch it comes nearest at 3.23 eV, where ε is −0.49 + 20i at 5° from c and 0.51 + 19i nearly perpendicular to the bc plane."]}, "run_times": {"this_property": ["r²SCAN single point with independent-particle optics (11 atoms, 336 k-points, 168-point k-mesh for the optics, 188 bands, k·p interpolation between the k-points): 2.3 min on 16 vCPUs (AMD EPYC)."]}}